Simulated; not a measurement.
{"material": "monolayer TiS₃ on Hf(0001)", "family": "contacts to monolayer semiconductors", "design": {"channel": "TiS3", "contact": "Hf", "face": null}, "system": "monolayer TiS₃ on Hf(0001)", "channel": "TiS₃", "contact": "Hf", "contact_structure": "hcp", "contact_face": "(0001)", "method": "One unstrained sheet on a slab of the contact, relaxed in r²SCAN+rVV10 by our DFT code, with 0.1 eV of Gaussian smearing, from a structure that the learned potential PET-MAD had chosen and relaxed. The free sheet's HSE06 band edges, with spin–orbit shifts from r²SCAN in VASP, are placed by the electrostatic potential at the sheet's innermost atoms. The values are the cells' weighted mean.", "check_against_measurements": {"summary": "Against published spectra of 18 monolayers on clean conductors (such as those of Bruix et al.), hole barriers were 0.20 eV off (root mean square, and 0.64 at worst), and the change from one channel to another 0.13 eV off, while three monolayer transistors' electron barriers (Xing et al. and Liu et al.) were 0.16 to 0.63 eV under the calculated ones. The change from one contact to another is much less sure: in those spectra it was 0.23 eV off, no better than predicting no change (0.20), and in devices, mostly of thicker flakes that were calculated as one sheet, it was 0.34 eV off against 0.42, a gain that rests on one laboratory's series, with only 5 of 14 large calculated changes measured at half their size or more. One more measured contact gave no result, as its relaxation didn't settle. A later comparison, with one spectrum each of MoSSe, WSSe, PtTe₂, phosphorene, arsenene and PbI₂ (such as that of Sakano et al.), was worse: their hole barriers were 0.38 eV off (0.73 for phosphorene), and a change of channel 0.41 eV, against 0.73 for predicting none. Beyond those, only the dichalcogenides of Mo and W, PtSe₂, InSe and GaSe were compared. The other properties, the metallic compounds and most of the other contacts weren't.", "properties": {"electron barrier": {"bar": "missed, with an error of 0.23 eV in a change of contact in spectra, against 0.20 for predicting no change, though it met the bar in devices and, over all the spectra, for a change of channel", "least_change_taken_as_resolved": "0.45 eV"}, "hole barrier": {"bar": "missed, with an error of 0.23 eV in a change of contact in spectra, against 0.20 for predicting no change, though it met the bar in devices and, over all the spectra, for a change of channel", "least_change_taken_as_resolved": "0.45 eV"}}, "failed": {"a barrier's change between two contacts, against spectra": "an error in a change of 0.23 eV, against a bar of 0.40 and 0.20 for predicting no change, though it beat that against devices"}}, "limits": "This is an ideal, clean and static contact to an undoped sheet, unlike a metal that is evaporated straight onto one. The free sheet's edges are moved rigidly, which leaves out the contact's screening of the gap and the mixing of their states. Barriers read from transistors can be far lower. Only pure Fe, Co and Ni have spin, and no charge density wave is looked for, though a contact's free top layer can relax into one. The sheet can shift one thin slab's work function by up to about 0.3 eV.", "caution": "Some of these results are doubtful; see the notes after them.", "definitions": "The electron barrier is the sheet's conduction edge less the Fermi level, and the hole barrier the Fermi level less its valence edge. The spacing is between the two facing planes of atoms. The work of separation parts the two without letting either relax.", "free_sheet": {"structure": "ZrSe₃ type", "lattice_A": [3.401, 5.006], "ionisation_energy_eV": 5.817, "electron_affinity_eV": 4.702}, "values": {"electron_barrier_eV": -0.115, "hole_barrier_eV": 1.23, "work_function_of_slab_underside_eV": 4.604, "vacuum_level_change_on_adding_sheet_eV": 0.218, "rigid_work_of_separation_J_per_m2": 7.017, "spacing_between_outer_planes_A": 1.754}, "cells": [{"contact_thickness": "4 planes", "contact_strains": [0.0116, -0.0423], "area_A2": 85.13, "weight": 0.5, "values": {"electron_barrier_eV": -0.113, "hole_barrier_eV": 1.229, "work_function_of_slab_underside_eV": 4.601, "vacuum_level_change_on_adding_sheet_eV": 0.215, "rigid_work_of_separation_J_per_m2": 6.997, "spacing_between_outer_planes_A": 1.755}, "largest_force_eV_per_A": 0.01, "structure_from_learned_potential": {"cell_A": [[-6.802, 5.006, 0.0], [-3.401, -10.012, 0.0], [0.0, 0.0, 29.311]], "symbols": ["Ti", "Ti", "S", "S", "S", "S", "S", "S", "Ti", "Ti", "S", "S", "S", "S", "S", "S", "Ti", "Ti", "S", "S", "S", "S", "S", "S", "Ti", "Ti", "S", "S", "S", "S", "S", "S", "Ti", "Ti", "S", "S", "S", "S", "S", "S", "Hf", "Hf", "Hf", "Hf", "Hf", "Hf", "Hf", "Hf", "Hf", "Hf", "Hf", "Hf", "Hf", "Hf", "Hf", "Hf", "Hf", "Hf", "Hf", "Hf", "Hf", "Hf", "Hf", "Hf", "Hf", "Hf", "Hf", "Hf", "Hf", "Hf", "Hf", "Hf", "Hf", "Hf", "Hf", "Hf", "Hf", "Hf", "Hf", "Hf"], "positions_A": [[-15.005, -11.39, 20.811], [-13.223, -8.886, 18.575], [-15.594, -10.734, 16.263], [-13.247, -10.367, 22.257], [-13.233, -8.799, 16.249], [-13.255, -7.398, 22.24], [-15.086, -8.93, 19.918], [-13.324, -11.324, 19.006], [-15.012, -6.447, 20.734], [-13.326, -4.118, 18.059], [-13.92, -5.76, 16.237], [-13.288, -5.364, 22.186], [-14.619, -2.797, 16.412], [-13.287, -2.419, 22.277], [-14.986, -3.89, 19.753], [-13.224, -6.452, 18.981], [-11.521, -11.436, 20.748], [-9.673, -8.296, 17.97], [-10.193, -9.846, 16.27], [-9.853, -10.393, 22.219], [-10.856, -6.848, 16.266], [-9.861, -7.366, 22.248], [-11.313, -8.861, 19.786], [-9.884, -11.59, 18.969], [-11.536, -6.344, 20.765], [-9.811, -3.628, 18.096], [-11.559, -3.775, 16.379], [-9.888, -5.327, 22.296], [-9.108, -1.866, 16.222], [-9.865, -2.389, 22.24], [-11.588, -3.859, 19.794], [-9.829, -6.138, 18.972], [-8.167, -6.344, 20.778], [-6.575, -4.059, 18.148], [-8.407, -4.774, 16.42], [-6.497, -5.387, 22.309], [-6.046, -2.778, 16.18], [-6.466, -2.413, 22.31], [-8.19, -3.858, 19.888], [-6.489, -6.408, 19.004], [-6.174, 1.904, 14.542], [-3.116, 0.943, 14.55], [-0.039, -0.092, 14.623], [-5.488, -1.069, 14.521], [-2.424, -2.07, 14.54], [-7.868, -3.125, 14.489], [-4.802, -4.098, 14.476], [-1.757, -5.121, 14.546], [-7.202, -6.096, 14.602], [-4.15, -7.083, 14.568], [-4.875, 0.668, 12.065], [-1.814, -0.334, 12.065], [-5.555, 3.671, 12.065], [-4.195, -2.336, 12.065], [-7.936, 1.669, 12.065], [-6.575, -4.338, 12.065], [-3.514, -5.34, 12.065], [-7.256, -1.335, 12.065], [-5.895, -7.342, 12.065], [-9.636, -3.337, 12.065], [-6.122, 2.002, 9.433], [-3.061, 1.001, 9.433], [0.0, 0.0, 9.433], [-5.442, -1.001, 9.433], [-2.381, -2.002, 9.433], [-7.822, -3.004, 9.433], [-4.762, -4.005, 9.433], [-1.7, -5.006, 9.433], [-7.142, -6.007, 9.433], [-4.081, -7.008, 9.433], [-4.875, 0.668, 7.0], [-1.814, -0.334, 7.0], [-5.555, 3.671, 7.0], [-4.195, -2.336, 7.0], [-7.936, 1.669, 7.0], [-6.575, -4.338, 7.0], [-3.514, -5.34, 7.0], [-7.256, -1.335, 7.0], [-5.895, -7.342, 7.0], [-9.636, -3.337, 7.0]]}, "structure_after_dft": {"cell_A": [[-6.802, 5.006, 0.0], [-3.401, -10.012, 0.0], [0.0, 0.0, 29.311]], "symbols": ["Ti", "Ti", "S", "S", "S", "S", "S", "S", "Ti", "Ti", "S", "S", "S", "S", "S", "S", "Ti", "Ti", "S", "S", "S", "S", "S", "S", "Ti", "Ti", "S", "S", "S", "S", "S", "S", "Ti", "Ti", "S", "S", "S", "S", "S", "S", "Hf", "Hf", "Hf", "Hf", "Hf", "Hf", "Hf", "Hf", "Hf", "Hf", "Hf", "Hf", "Hf", "Hf", "Hf", "Hf", "Hf", "Hf", "Hf", "Hf", "Hf", "Hf", "Hf", "Hf", "Hf", "Hf", "Hf", "Hf", "Hf", "Hf", "Hf", "Hf", "Hf", "Hf", "Hf", "Hf", "Hf", "Hf", "Hf", "Hf"], "positions_A": [[-15.036, -11.421, 20.797], [-13.248, -8.878, 18.582], [-15.588, -10.73, 16.272], [-13.258, -10.381, 22.232], [-13.228, -8.783, 16.263], [-13.266, -7.442, 22.201], [-15.143, -8.959, 19.884], [-13.361, -11.327, 18.994], [-15.032, -6.483, 20.695], [-13.369, -4.098, 18.049], [-13.907, -5.742, 16.227], [-13.311, -5.409, 22.174], [-14.614, -2.777, 16.395], [-13.32, -2.449, 22.271], [-14.989, -3.935, 19.773], [-13.241, -6.457, 18.961], [-11.55, -11.452, 20.709], [-9.644, -8.311, 17.971], [-10.186, -9.827, 16.256], [-9.874, -10.416, 22.186], [-10.855, -6.837, 16.261], [-9.889, -7.398, 22.23], [-11.307, -8.878, 19.748], [-9.912, -11.603, 18.94], [-11.544, -6.367, 20.729], [-9.792, -3.598, 18.036], [-11.554, -3.764, 16.394], [-9.904, -5.36, 22.287], [-9.088, -1.848, 16.258], [-9.88, -2.404, 22.238], [-11.595, -3.862, 19.772], [-9.828, -6.149, 18.961], [-8.184, -6.365, 20.77], [-6.609, -4.074, 18.062], [-8.399, -4.787, 16.434], [-6.503, -5.416, 22.321], [-6.006, -2.759, 16.184], [-6.482, -2.436, 22.281], [-8.211, -3.877, 19.863], [-6.508, -6.435, 18.994], [-6.174, 1.914, 14.526], [-3.11, 0.951, 14.534], [-0.03, -0.083, 14.618], [-5.483, -1.063, 14.511], [-2.422, -2.069, 14.532], [-7.856, -3.112, 14.505], [-4.792, -4.093, 14.47], [-1.759, -5.11, 14.539], [-7.186, -6.079, 14.581], [-4.13, -7.082, 14.574], [-4.875, 0.668, 12.075], [-1.814, -0.334, 12.075], [-5.555, 3.671, 12.075], [-4.195, -2.336, 12.075], [-7.936, 1.669, 12.075], [-6.575, -4.338, 12.075], [-3.514, -5.34, 12.075], [-7.256, -1.335, 12.075], [-5.895, -7.342, 12.075], [-9.636, -3.337, 12.075], [-6.122, 2.002, 9.43], [-3.061, 1.001, 9.43], [0.0, 0.0, 9.43], [-5.442, -1.001, 9.43], [-2.381, -2.002, 9.43], [-7.822, -3.004, 9.43], [-4.762, -4.005, 9.43], [-1.7, -5.006, 9.43], [-7.142, -6.007, 9.43], [-4.081, -7.008, 9.43], [-4.875, 0.668, 7.046], [-1.814, -0.334, 7.046], [-5.555, 3.671, 7.046], [-4.195, -2.336, 7.046], [-7.936, 1.669, 7.046], [-6.575, -4.338, 7.046], [-3.514, -5.34, 7.046], [-7.256, -1.335, 7.046], [-5.895, -7.342, 7.046], [-9.636, -3.337, 7.046]]}}, {"contact_thickness": "5 planes", "contact_strains": [0.0116, -0.0423], "area_A2": 85.13, "weight": 0.5, "values": {"electron_barrier_eV": -0.116, "hole_barrier_eV": 1.231, "work_function_of_slab_underside_eV": 4.606, "vacuum_level_change_on_adding_sheet_eV": 0.221, "rigid_work_of_separation_J_per_m2": 7.037, "spacing_between_outer_planes_A": 1.752}, "largest_force_eV_per_A": 0.007, "structure_from_learned_potential": {"cell_A": [[-6.802, 5.006, 0.0], [-3.401, -10.012, 0.0], [0.0, 0.0, 31.865]], "symbols": ["Ti", "Ti", "S", "S", "S", "S", "S", "S", "Ti", "Ti", "S", "S", "S", "S", "S", "S", "Ti", "Ti", "S", "S", "S", "S", "S", "S", "Ti", "Ti", "S", "S", "S", "S", "S", "S", "Ti", "Ti", "S", "S", "S", "S", "S", "S", "Hf", "Hf", "Hf", "Hf", "Hf", "Hf", "Hf", "Hf", "Hf", "Hf", "Hf", "Hf", "Hf", "Hf", "Hf", "Hf", "Hf", "Hf", "Hf", "Hf", "Hf", "Hf", "Hf", "Hf", "Hf", "Hf", "Hf", "Hf", "Hf", "Hf", "Hf", "Hf", "Hf", "Hf", "Hf", "Hf", "Hf", "Hf", "Hf", "Hf", "Hf", "Hf", "Hf", "Hf", "Hf", "Hf", "Hf", "Hf", "Hf", "Hf"], "positions_A": [[-15.005, -11.438, 23.362], [-13.231, -8.899, 21.124], [-15.595, -10.736, 18.811], [-13.243, -10.418, 24.806], [-13.232, -8.798, 18.799], [-13.25, -7.443, 24.783], [-15.09, -8.971, 22.47], [-13.328, -11.35, 21.558], [-15.014, -6.495, 23.283], [-13.329, -4.119, 20.608], [-13.918, -5.761, 18.785], [-13.295, -5.41, 24.74], [-14.617, -2.799, 18.961], [-13.295, -2.471, 24.819], [-14.996, -3.925, 22.295], [-13.231, -6.472, 21.527], [-11.524, -11.488, 23.298], [-9.673, -8.297, 20.517], [-10.192, -9.851, 18.825], [-9.859, -10.44, 24.763], [-10.856, -6.851, 18.816], [-9.864, -7.415, 24.777], [-11.315, -8.887, 22.326], [-9.889, -11.63, 21.52], [-11.54, -6.378, 23.311], [-9.811, -3.637, 20.644], [-11.558, -3.78, 18.926], [-9.887, -5.377, 24.855], [-9.111, -1.868, 18.771], [-9.867, -2.44, 24.791], [-11.591, -3.885, 22.344], [-9.833, -6.152, 21.521], [-8.168, -6.384, 23.324], [-6.574, -4.084, 20.689], [-8.409, -4.778, 18.967], [-6.492, -5.44, 24.865], [-6.046, -2.783, 18.728], [-6.461, -2.461, 24.865], [-8.19, -3.896, 22.435], [-6.489, -6.443, 21.548], [-6.173, 1.9, 17.093], [-3.116, 0.94, 17.098], [-0.039, -0.096, 17.173], [-5.486, -1.072, 17.072], [-2.424, -2.072, 17.088], [-7.868, -3.127, 17.037], [-4.8, -4.1, 17.023], [-1.757, -5.123, 17.097], [-7.203, -6.1, 17.149], [-4.15, -7.086, 17.115], [-4.875, 0.668, 14.605], [-1.814, -0.334, 14.605], [-5.555, 3.671, 14.605], [-4.195, -2.336, 14.605], [-7.936, 1.669, 14.605], [-6.575, -4.338, 14.605], [-3.514, -5.34, 14.605], [-7.256, -1.335, 14.605], [-5.895, -7.342, 14.605], [-9.636, -3.337, 14.605], [-6.122, 2.002, 12.028], [-3.061, 1.001, 12.028], [0.0, 0.0, 12.028], [-5.442, -1.001, 12.028], [-2.381, -2.002, 12.028], [-7.822, -3.004, 12.028], [-4.762, -4.005, 12.028], [-1.7, -5.006, 12.028], [-7.142, -6.007, 12.028], [-4.081, -7.008, 12.028], [-4.875, 0.668, 9.445], [-1.814, -0.334, 9.445], [-5.555, 3.671, 9.445], [-4.195, -2.336, 9.445], [-7.936, 1.669, 9.445], [-6.575, -4.338, 9.445], [-3.514, -5.34, 9.445], [-7.256, -1.335, 9.445], [-5.895, -7.342, 9.445], [-9.636, -3.337, 9.445], [-6.122, 2.002, 7.0], [-3.061, 1.001, 7.0], [0.0, 0.0, 7.0], [-5.442, -1.001, 7.0], [-2.381, -2.002, 7.0], [-7.822, -3.004, 7.0], [-4.762, -4.005, 7.0], [-1.7, -5.006, 7.0], [-7.142, -6.007, 7.0], [-4.081, -7.008, 7.0]]}, "structure_after_dft": {"cell_A": [[-6.802, 5.006, 0.0], [-3.401, -10.012, 0.0], [0.0, 0.0, 31.865]], "symbols": ["Ti", "Ti", "S", "S", "S", "S", "S", "S", "Ti", "Ti", "S", "S", "S", "S", "S", "S", "Ti", "Ti", "S", "S", "S", "S", "S", "S", "Ti", "Ti", "S", "S", "S", "S", "S", "S", "Ti", "Ti", "S", "S", "S", "S", "S", "S", "Hf", "Hf", "Hf", "Hf", "Hf", "Hf", "Hf", "Hf", "Hf", "Hf", "Hf", "Hf", "Hf", "Hf", "Hf", "Hf", "Hf", "Hf", "Hf", "Hf", "Hf", "Hf", "Hf", "Hf", "Hf", "Hf", "Hf", "Hf", "Hf", "Hf", "Hf", "Hf", "Hf", "Hf", "Hf", "Hf", "Hf", "Hf", "Hf", "Hf", "Hf", "Hf", "Hf", "Hf", "Hf", "Hf", "Hf", "Hf", "Hf", "Hf"], "positions_A": [[-15.036, -11.425, 23.339], [-13.245, -8.878, 21.12], [-15.583, -10.716, 18.82], [-13.258, -10.387, 24.774], [-13.223, -8.772, 18.806], [-13.265, -7.446, 24.739], [-15.14, -8.962, 22.423], [-13.363, -11.327, 21.537], [-15.034, -6.489, 23.232], [-13.359, -4.096, 20.585], [-13.906, -5.733, 18.771], [-13.314, -5.413, 24.712], [-14.611, -2.768, 18.938], [-13.324, -2.454, 24.811], [-14.991, -3.938, 22.299], [-13.241, -6.458, 21.5], [-11.55, -11.459, 23.248], [-9.644, -8.291, 20.5], [-10.187, -9.819, 18.804], [-9.874, -10.42, 24.724], [-10.858, -6.825, 18.806], [-9.888, -7.404, 24.762], [-11.302, -8.879, 22.281], [-9.914, -11.612, 21.48], [-11.545, -6.369, 23.267], [-9.798, -3.592, 20.572], [-11.554, -3.751, 18.936], [-9.903, -5.367, 24.832], [-9.085, -1.838, 18.804], [-9.88, -2.41, 24.779], [-11.594, -3.863, 22.315], [-9.83, -6.14, 21.501], [-8.184, -6.367, 23.304], [-6.605, -4.074, 20.595], [-8.399, -4.776, 18.977], [-6.505, -5.42, 24.859], [-6.002, -2.748, 18.729], [-6.481, -2.441, 24.822], [-8.21, -3.879, 22.398], [-6.504, -6.437, 21.534], [-6.171, 1.924, 17.079], [-3.107, 0.961, 17.084], [-0.028, -0.071, 17.168], [-5.482, -1.053, 17.057], [-2.421, -2.059, 17.076], [-7.852, -3.1, 17.053], [-4.789, -4.081, 17.014], [-1.756, -5.1, 17.084], [-7.182, -6.067, 17.133], [-4.126, -7.07, 17.122], [-4.875, 0.668, 14.6], [-1.814, -0.334, 14.6], [-5.555, 3.671, 14.6], [-4.195, -2.336, 14.6], [-7.936, 1.669, 14.6], [-6.575, -4.338, 14.6], [-3.514, -5.34, 14.6], [-7.256, -1.335, 14.6], [-5.895, -7.342, 14.6], [-9.636, -3.337, 14.6], [-6.122, 2.002, 12.053], [-3.061, 1.001, 12.053], [0.0, 0.0, 12.053], [-5.442, -1.001, 12.053], [-2.381, -2.002, 12.053], [-7.822, -3.004, 12.053], [-4.762, -4.005, 12.053], [-1.7, -5.006, 12.053], [-7.142, -6.007, 12.053], [-4.081, -7.008, 12.053], [-4.875, 0.668, 9.452], [-1.814, -0.334, 9.452], [-5.555, 3.671, 9.452], [-4.195, -2.336, 9.452], [-7.936, 1.669, 9.452], [-6.575, -4.338, 9.452], [-3.514, -5.34, 9.452], [-7.256, -1.335, 9.452], [-5.895, -7.342, 9.452], [-9.636, -3.337, 9.452], [-6.122, 2.002, 7.064], [-3.061, 1.001, 7.064], [0.0, 0.0, 7.064], [-5.442, -1.001, 7.064], [-2.381, -2.002, 7.064], [-7.822, -3.004, 7.064], [-4.762, -4.005, 7.064], [-1.7, -5.006, 7.064], [-7.142, -6.007, 7.064], [-4.081, -7.008, 7.064]]}}], "notes_on_the_results": {"notes": ["in the slab's own method the sheet's conduction edge lies at −0.48 eV from the Fermi level, so with 0.1 eV of smearing electrons enter that band and hold the Fermi level there; the electron barrier uses HSE06's edge with its spin–orbit shift, which lies at +0.37 eV from that one", "a bond in the sheet has changed by over 10%, so the barriers only say where the free sheet's edges would lie"]}, "run_times": ["starting structure from the learned potential PET-MAD, 2 runs (80 to 90 atoms): 91 to 112 s each on 16 vCPUs (AMD EPYC).", "r²SCAN+rVV10 relaxation in our DFT code, 2 runs (80 to 90 atoms): 573 to 2,091 s each on 16 vCPUs (AMD EPYC, Intel Xeon).", "r²SCAN+rVV10 single point in our DFT code, 2 runs (80 to 90 atoms): 143 to 308 s each on 60 vCPUs (AMD EPYC).", "r²SCAN+rVV10 single points on the whole and its two parts in our DFT code, 2 runs (80 to 90 atoms): 402 to 469 s each on 16 vCPUs (AMD EPYC)."]}